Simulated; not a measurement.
{"formula": "Ba2Pt4AgAs3", "space_group": "P-4m2", "property": "Bader charges", "method": {"name": "r²SCAN, with Bader's analysis of the density", "program": "our DFT code", "known_error": "In our tests on over 100 crystals, our DFT code's and VASP's mean charges of an element differed by 0.01 e in the median, and by about 0.3 e at most, in perchlorates, where our DFT code's match a calculation with all the electrons."}, "notes": ["Sites are numbered by element in the order of the structure's list, and are given only where an element's atoms differ by 0.05 e or more.", "A Bader charge is not an oxidation state: in a salt it's usually smaller, and in an alloy it also counts how the atoms share the space.", "Our own script averages the atoms' charges, and gives any maximum of the density on a bond between two like atoms of a non-metal or metalloid to those atoms.", "Electrons between the atoms, as in an electride, count as an atom's unless the density has a maximum there.", "The values leave out spin–orbit coupling."], "values": {"mean_charges_e": {"Ba": 1.33, "Pt": -0.63, "Ag": 0.06, "As": -0.06}, "charges_of_unlike_sites_e": {"Pt1": -0.52, "Pt2": -0.54, "Pt3": -0.73, "As1": -0.21, "As2": 0.01}, "mean_basin_volumes_Å3": {"Ba": 23.6, "Pt": 22.8, "Ag": 18.0, "As": 18.8}}, "structure": {"cell": {"a": 4.572, "c": 10.171}, "sites": [["Ba", "2g", 0, 0.5, 0.2526], ["Pt", "1a", 0, 0, 0], ["Pt", "1b", 0.5, 0.5, 0], ["Pt", "2g", 0, 0.5, 0.6341], ["Ag", "1c", 0.5, 0.5, 0.5], ["As", "1d", 0, 0, 0.5], ["As", "2g", 0, 0.5, 0.8795]], "relaxed_in": "r²SCAN", "starting_structure": "a calculated one from the Alexandria database"}, "ground_state": {"method": "r²SCAN", "program": "our DFT code", "energy_above_hull_meV_per_atom": 100, "magnetic_order": "none"}, "run_times": {"this_property": ["Our DFT code, r²SCAN single point with Bader charges (10 atoms, 432 k-points): 57 s on 4 vCPUs (AMD EPYC)."]}}